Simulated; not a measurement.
{"material": "amorphous Zr₀.₉Al₀.₁O₁.₉₅ on monolayer WSe₂", "family": "amorphous insulators on monolayer channels", "design": {"channel": "WSe2", "host": "Zr", "guest": "Al", "share": 0.1, "nitrogen": 0}, "what": "one cell of amorphous Zr₀.₉Al₀.₁O₁.₉₅", "formula": "Al4Zr31O68", "method": "Quenched from the melt with the learned potential PET-MAD, which also gave the vibrations, and relaxed with its cell in r²SCAN (our DFT code). The gap with vibrations is from one snapshot, so its difference from the gap at rest is noisy. A gap is at Γ. It passes over one filled level for every 20 anions, and up to as many empty ones that are spread over fewer than ten atoms. The optical permittivity is from r²SCAN in VASP.", "check_against_measurements": {"summary": "This method failed its check, against 20 barriers for holes by photoemission on MoS₂ and WS₂ of one or more layers. A change of insulator was 1.31 eV off (root mean square), where 0.5 was allowed and predicting no change gives 1.28. The values were 1.0 eV off, and the worst, one each of TiO₂ and ZnO, 2.5 eV. Three changes of channel on silica were 0.95 eV off, against 0.57. Six conduction edges by internal photoemission were from 0.4 eV too low to 1.4 eV too high. These figures are from before hydrogen was tethered to the anions in the melt. The channel's gap, which the barrier for electrons subtracts, is unchecked, as are the density, the permittivity and the bonds.", "properties": {}}, "caveats": ["By our own rule, a cell is partly crystallised if its cations' strongest Bragg peak is over half a perfect crystal's. Glassy ones have 0.15 to 0.4 of it, and some lie between.", "The hybrid's gaps of these glasses can miss those of real films by about 2 eV either way. Silica's is 9.9 eV against a measured 8.9 (Afanas'ev and Stesmans, 2000)."], "quench_ps": 13.8, "partly_crystallised": false, "density_g_cm3": 5.071, "optical_permittivity_zz": 4.3, "gap_ev": {"r2scan": 4.213, "hse06": 5.314, "dielectric_dependent_pbe0": 5.915, "dielectric_dependent_pbe0_with_vibrations": 5.648}, "cations": {"Al": {"anions_around": 5.0, "median_bond_angstrom": 1.835}, "Zr": {"anions_around": 6.581, "median_bond_angstrom": 2.148}}, "largest_force_left_ev_angstrom": 0.013, "structure_from_learned_potential": {"lattice_angstrom": [[11.041, 0.0, 0.0], [0.0, 11.041, 0.0], [0.0, 0.0, 11.041]], "sites_fractional": [["O", 0.909, 0.0751, 0.8087], ["O", 0.3718, 0.3865, 0.4482], ["O", 0.6094, 0.5421, 0.5081], ["Zr", 0.6929, 0.1707, 0.3658], ["O", 0.8043, 0.5212, 0.6813], ["O", 0.5491, 0.7881, 0.4238], ["Zr", 0.8979, 0.7529, 0.0267], ["O", 0.5296, 0.0702, 0.3783], ["O", 0.1824, 0.8489, 0.6565], ["Zr", 0.2247, 0.5123, 0.3841], ["O", 0.2468, 0.7065, 0.3153], ["O", 0.9724, 0.5691, 0.9942], ["O", 0.6415, 0.2015, 0.9551], ["Al", 0.3854, 0.0118, 0.33], ["O", 0.7589, 0.6706, 0.9287], ["Zr", 0.4562, 0.2282, 0.0252], ["O", 0.692, 0.4583, 0.0219], ["Zr", 0.4345, 0.6975, 0.3045], ["O", 0.0588, 0.535, 0.2844], ["Zr", 0.202, 0.8702, 0.8762], ["Zr", 0.637, 0.623, 0.0798], ["O", 0.2264, 0.8124, 0.0578], ["Zr", 0.0868, 0.4353, 0.101], ["O", 0.0889, 0.0059, 0.13], ["O", 0.1711, 0.3027, 0.8031], ["Zr", 0.5353, 0.7897, 0.8103], ["O", 0.5033, 0.2912, 0.1868], ["O", 0.9976, 0.1765, 0.2746], ["O", 0.9796, 0.2718, 0.6904], ["O", 0.4948, 0.7455, 0.1333], ["Zr", 0.9747, 0.3474, 0.3505], ["O", 0.2818, 0.4893, 0.7041], ["Zr", 0.2833, 0.17, 0.7655], ["O", 0.4275, 0.8714, 0.6865], ["Zr", 0.1679, 0.9789, 0.5294], ["O", 0.0147, 0.7917, 0.3958], ["O", 0.2425, 0.1342, 0.5878], ["Zr", 0.0065, 0.2168, 0.8771], ["Al", 0.3838, 0.8431, 0.0731], ["O", 0.1609, 0.9849, 0.3493], ["Al", 0.6505, 0.6993, 0.514], ["Zr", 0.4547, 0.4718, 0.6105], ["Zr", 0.7665, 0.3045, 0.0959], ["Zr", 0.5258, 0.4147, 0.3102], ["O", 0.8808, 0.348, 0.9127], ["Zr", 0.8496, 0.1357, 0.6392], ["O", 0.32, 0.1309, 0.0847], ["O", 0.5087, 0.1094, 0.6124], ["Zr", 0.1057, 0.4193, 0.66], ["Zr", 0.3638, 0.5369, 0.8781], ["Zr", 0.9133, 0.0465, 0.1658], ["Zr", 0.274, 0.6876, 0.6326], ["O", 0.0087, 0.7485, 0.1713], ["O", 0.7945, 0.7265, 0.452], ["O", 0.7089, 0.346, 0.2773], ["O", 0.3904, 0.8725, 0.9173], ["O", 0.401, 0.292, 0.6626], ["O", 0.4451, 0.6321, 0.7159], ["O", 0.3631, 0.9024, 0.2223], ["O", 0.0234, 0.5332, 0.7767], ["O", 0.8778, 0.1593, 0.0218], ["O", 0.7366, 0.2777, 0.6633], ["O", 0.1683, 0.0484, 0.8403], ["O", 0.3587, 0.948, 0.4751], ["O", 0.3711, 0.5225, 0.2641], ["O", 0.8702, 0.492, 0.4201], ["Zr", 0.7504, 0.4201, 0.5464], ["O", 0.6429, 0.7968, 0.6429], ["O", 0.5057, 0.6384, 0.9346], ["O", 0.3725, 0.6169, 0.4889], ["O", 0.6372, 0.9005, 0.9081], ["O", 0.8435, 0.2529, 0.4618], ["O", 0.2361, 0.6865, 0.8222], ["O", 0.3155, 0.157, 0.3328], ["O", 0.438, 0.1444, 0.8534], ["O", 0.8489, 0.9265, 0.0301], ["O", 0.7396, 0.0304, 0.507], ["O", 0.5803, 0.2998, 0.4633], ["O", 0.7369, 0.1363, 0.1946], ["O", 0.5895, 0.577, 0.2557], ["O", 0.1694, 0.3501, 0.2467], ["Zr", 0.9143, 0.6531, 0.3173], ["Zr", 0.8367, 0.5123, 0.8584], ["O", 0.1463, 0.5858, 0.5478], ["O", 0.2031, 0.5308, 0.984], ["O", 0.1046, 0.2654, 0.0377], ["O", 0.4042, 0.3783, 0.9477], ["Zr", 0.7483, 0.0435, 0.9139], ["O", 0.04, 0.7767, 0.9015], ["Zr", 0.4032, 0.2046, 0.4917], ["Zr", 0.534, 0.9363, 0.555], ["Zr", 0.8713, 0.8966, 0.458], ["Al", 0.097, 0.6203, 0.8932], ["O", 0.695, 0.0758, 0.7431], ["O", 0.8421, 0.9439, 0.2959], ["O", 0.9198, 0.3842, 0.1668], ["O", 0.1076, 0.3707, 0.4782], ["Zr", 0.1793, 0.1629, 0.1973], ["O", 0.9833, 0.0115, 0.5563], ["O", 0.7933, 0.6777, 0.1714], ["Zr", 0.1514, 0.8408, 0.2344], ["Zr", 0.5744, 0.2284, 0.7469], ["O", 0.5734, 0.4167, 0.7345]]}, "structure_after_r2scan": {"lattice_angstrom": [[10.955, -0.216, 0.095], [-0.216, 10.994, 0.111], [0.095, 0.111, 10.947]], "sites_fractional": [["O", 0.9043, 0.0554, 0.8154], ["O", 0.3521, 0.3848, 0.4482], ["O", 0.6203, 0.5504, 0.5144], ["Zr", 0.6812, 0.1571, 0.3877], ["O", 0.8636, 0.493, 0.68], ["O", 0.5553, 0.7831, 0.4196], ["Zr", 0.9072, 0.7651, 0.0384], ["O", 0.5519, 0.0316, 0.3541], ["O", 0.1903, 0.8636, 0.6649], ["Zr", 0.2035, 0.5201, 0.3925], ["O", 0.2306, 0.7005, 0.3196], ["O", 0.9843, 0.5834, 0.0178], ["O", 0.6427, 0.1924, 0.9415], ["Al", 0.3948, 0.0209, 0.3028], ["O", 0.7866, 0.6799, 0.9216], ["Zr", 0.4612, 0.2061, 0.0255], ["O", 0.7118, 0.464, 0.9943], ["Zr", 0.4272, 0.6923, 0.2986], ["O", 0.041, 0.5358, 0.2913], ["Zr", 0.2208, 0.8881, 0.8764], ["Zr", 0.6271, 0.6204, 0.072], ["O", 0.2415, 0.8474, 0.065], ["Zr", 0.0675, 0.4253, 0.0951], ["O", 0.0854, 0.0189, 0.138], ["O", 0.1594, 0.326, 0.8225], ["Zr", 0.531, 0.7793, 0.8043], ["O", 0.3372, 0.2926, 0.1257], ["O", 0.0096, 0.1685, 0.3031], ["O", 0.9838, 0.2582, 0.7061], ["O", 0.5058, 0.7548, 0.1267], ["Zr", 0.9629, 0.3416, 0.3587], ["O", 0.2744, 0.4883, 0.6953], ["Zr", 0.2831, 0.2076, 0.7769], ["O", 0.4267, 0.8513, 0.6664], ["Zr", 0.1677, 0.9814, 0.5278], ["O", 0.0631, 0.8615, 0.4214], ["O", 0.2339, 0.1469, 0.6024], ["Zr", 0.0119, 0.1999, 0.8847], ["Al", 0.4061, 0.8777, 0.0818], ["O", 0.2153, 0.0182, 0.3232], ["Al", 0.6598, 0.7041, 0.5113], ["Zr", 0.4535, 0.476, 0.5896], ["Zr", 0.7602, 0.3041, 0.074], ["Zr", 0.4466, 0.3744, 0.2637], ["O", 0.9252, 0.3642, 0.9403], ["Zr", 0.8478, 0.1263, 0.6497], ["O", 0.4204, 0.0433, 0.119], ["O", 0.5446, 0.1254, 0.582], ["Zr", 0.0805, 0.4338, 0.6747], ["Zr", 0.3569, 0.5172, 0.8726], ["Zr", 0.9135, 0.0615, 0.1739], ["Zr", 0.2778, 0.6924, 0.6386], ["O", 0.9983, 0.7644, 0.2027], ["O", 0.8135, 0.7273, 0.4518], ["O", 0.5755, 0.2985, 0.1433], ["O", 0.4042, 0.8743, 0.9126], ["O", 0.4123, 0.2908, 0.6593], ["O", 0.4485, 0.6189, 0.7137], ["O", 0.3708, 0.8674, 0.256], ["O", 0.0397, 0.5617, 0.7971], ["O", 0.8623, 0.1565, 0.0169], ["O", 0.7513, 0.2709, 0.6994], ["O", 0.1687, 0.071, 0.8579], ["O", 0.3664, 0.9952, 0.4808], ["O", 0.3392, 0.5222, 0.2558], ["O", 0.834, 0.4766, 0.4052], ["Zr", 0.7465, 0.4143, 0.5709], ["O", 0.65, 0.7968, 0.641], ["O", 0.5039, 0.6193, 0.9293], ["O", 0.3708, 0.62, 0.4851], ["O", 0.6434, 0.8715, 0.9128], ["O", 0.8279, 0.2528, 0.4815], ["O", 0.2513, 0.6951, 0.8303], ["O", 0.3629, 0.1868, 0.3176], ["O", 0.4281, 0.1257, 0.8509], ["O", 0.842, 0.9291, 0.0494], ["O", 0.7437, 0.0166, 0.5143], ["O", 0.5688, 0.2988, 0.4119], ["O", 0.7684, 0.1836, 0.23], ["O", 0.5595, 0.5395, 0.2236], ["O", 0.144, 0.3547, 0.2603], ["Zr", 0.8885, 0.6297, 0.3081], ["Zr", 0.8587, 0.5225, 0.8689], ["O", 0.1375, 0.603, 0.5554], ["O", 0.2087, 0.5259, 0.9929], ["O", 0.0995, 0.2487, 0.0539], ["O", 0.4129, 0.3477, 0.8932], ["Zr", 0.7416, 0.0258, 0.9143], ["O", 0.0598, 0.7917, 0.9221], ["Zr", 0.3946, 0.1942, 0.5009], ["Zr", 0.5434, 0.9343, 0.5409], ["Zr", 0.8878, 0.9037, 0.4578], ["Al", 0.115, 0.6368, 0.9161], ["O", 0.6823, 0.0569, 0.7442], ["O", 0.8383, 0.9507, 0.2997], ["O", 0.8992, 0.3837, 0.1788], ["O", 0.0801, 0.3856, 0.4934], ["Zr", 0.1831, 0.1772, 0.2119], ["O", 0.9871, 0.0271, 0.5643], ["O", 0.7834, 0.6678, 0.1673], ["Zr", 0.1633, 0.8534, 0.2412], ["Zr", 0.5767, 0.2213, 0.7488], ["O", 0.5951, 0.4097, 0.6924]]}, "run_times": ["r²SCAN and HSE06 on the channel in our DFT code, 2 runs (3 to 12 atoms): 24 to 45 s each on 16 vCPUs (AMD EPYC, Intel Xeon).", "melt, quench and vibrations of the glass with PET-MAD, 6 runs (103 atoms): 2,084 to 2,220 s each on 4 vCPUs (AMD EPYC).", "r²SCAN relaxation of the glass in our DFT code, 6 runs (103 atoms): 127 to 911 s each on 16 vCPUs (AMD EPYC, Intel Xeon).", "levels of the glass in our DFT code, once with HSE06 and twice with dielectric-dependent PBE0, 6 runs (103 atoms): 203 to 425 s each on 16 vCPUs (AMD EPYC, Intel Xeon).", "melt and quench of the film with PET-MAD, 16 runs (130 atoms): 946 to 2,653 s each on 4 vCPUs (AMD EPYC, Intel Xeon).", "relaxation of the sheet on the film with PET-MAD and D3, 16 runs (166 atoms): 270 to 628 s each on 4 vCPUs (AMD EPYC, Intel Xeon).", "r²SCAN+rVV10 relaxation of the stack in our DFT code, 16 runs (166 atoms): 73 to 210 s each on 16 vCPUs (AMD EPYC, Intel Xeon)."]}